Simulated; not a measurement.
{"formula": "SiC", "space_group": "P6_3mc", "property": "point defect", "of": {"defect": "Co on Si's site", "site": ["Si", "2b", "1/3", "2/3", 0.1249]}, "method": {"name": "HSE06 supercell at one k-point, with the atoms relaxed from where r²SCAN left them after a search in PBEsol, and corrected for its size, with r²SCAN's changes of energy in a larger supercell of 304 atoms", "program": "VASP 6.6.1, with our DFT code for the band gap and the permittivities, and pydefect 0.10.1 for the correction", "known_error": "Twelve levels of V to Ni in five semiconductors, none an oxide or halide, lay 0.2 eV too near the valence band on average and up to 0.75; those tests had no larger supercell and no relaxation in the hybrid."}, "notes": ["Where Co has a partly filled d or f shell, its levels are less sure, since its starting structures and spins are r²SCAN's, and a hybrid too can misplace such a shell.", "Only the nearest neighbours are listed, so longer bonds may be left out. An element's sites are numbered in the order in which the structure lists them.", "The remaining notes are on the crystal's structure and ground state.", "The gap in r²SCAN is typically 20 to 30% too narrow, by our tests."], "caution": "Some of these results are doubtful; see the notes after them.", "structure": {"cell": {"a": 3.079, "c": 20.137}, "sites": [["Si", "2a", 0, 0, 0], ["Si", "2b", "1/3", "2/3", 0.1249], ["Si", "2b", "1/3", "2/3", 0.3751], ["Si", "2b", "1/3", "2/3", 0.75], ["C", "2a", 0, 0, 0.0938], ["C", "2b", "1/3", "2/3", 0.2186], ["C", "2b", "1/3", "2/3", 0.4688], ["C", "2b", "1/3", "2/3", 0.844]], "relaxed_in": "r²SCAN", "starting_structure": "a measured one from the Crystallography Open Database"}, "values": {"host_band_gap_eV": 2.66, "stable_charges": [1, 0, -1, -2], "further_charges_may_be_stable": true, "transition_levels": [{"charges": "+1/0", "above_valence_band_eV": 0.96, "below_conduction_band_eV": 1.69}, {"charges": "0/-1", "above_valence_band_eV": 1.37, "below_conduction_band_eV": 1.28}, {"charges": "-1/-2", "above_valence_band_eV": 1.93, "below_conduction_band_eV": 0.72}], "capture_of_a_carrier": {"charge_before": -1, "captures": "hole", "zero_phonon_line_eV": 1.37, "relaxation_energy_eV": 0.27, "mean_phonon_energy_meV": 87, "huang_rhys_factor": 3.1, "classical_barrier_to_nonradiative_capture_eV": 1.1, "emission_peak_if_radiative_eV": 1.1, "emission_width_at_300_K_eV": 0.38}}, "ground_state": {"method": "r²SCAN", "program": "our DFT code", "energy_above_hull_meV_per_atom": 0, "magnetic_order": "none"}, "notes_on_the_results": {"notes": ["Charges from +1 to −3 were calculated, in a supercell of 144 atoms whose images lie 9.2 Å apart. There, at one mean-value k-point, away from Γ, VASP relaxed 72 defect structures with PBEsol, and then, with r²SCAN, the best at each charge that the defect held. A relaxation stops, often at its first step in the second functional, once it is predicted to gain under 4 meV more in the first or 8 meV in the second, and that gain is counted. One that runs out of steps may have up to 50 meV left. The size correction (after Kumagai and Oba) uses a static permittivity of 9.8 to 10.1 by axis. Each of three sites of Si had its own search through the charges. The numbers here are for the site Si2, on which the defect costs least in r²SCAN, to within 0.05 eV, at a charge of 0. Of the four sites that Si has, only three were calculated.", "VASP then relaxed the perfect cell and five of the defect's structures in HSE06, on the same lattice. The perfect cell's atoms hardly moved. The valence-band top is the perfect cell's highest level, moved by r²SCAN's step from its k-point to the true top, and the gap of 2.7 eV is HSE06's by our DFT code.", "With r²SCAN, VASP also relaxed the states that are stable or nearly so in a larger supercell, of 304 atoms whose images lie 13.4 Å apart, and corrected them likewise. That changed their energies by +0.17 eV at +1, +0.23 eV at 0, +0.23 eV at −1 and 0.00 eV at −2. HSE06 wasn't run in that cell, and its energies at those charges are given the same changes. A still larger cell might move a level by up to as much again, either way.", "As the Fermi level rises through the gap, the defect's charge goes from +1 to 0, then −1, then −2. (+1/0) lies 0.96 eV above the valence-band top and 1.69 eV below the conduction-band bottom. (0/−1) lies 1.37 eV above the valence-band top and 1.28 eV below the conduction-band bottom. (−1/−2) lies 1.93 eV above the valence-band top and 0.72 eV below the conduction-band bottom.", "Counting from the valence-band top, the study from r²SCAN's energies, in the same gap, has (+1/0) at 1.35 eV; (0/−1) at 1.79 eV; (−1/−2) at 2.27 eV.", "At a charge of −1, with two unpaired electrons and 85% of the atoms' spin on one Co, it has 4 C at 1.96 to 2.00 Å, where Si had 4 C at 1.89 Å. At a charge of −2, with three unpaired electrons and 93% of the atoms' spin on one Co, it has 4 C at 2.00 to 2.03 Å, where Si had 4 C at 1.89 Å. At a charge of 0, with one unpaired electron and 78% of the atoms' spin on one Co, it has 4 C at 1.93 Å, where Si had 4 C at 1.89 Å. At a charge of +1, it has 4 C at 1.88 Å, where Si had 4 C at 1.89 Å.", "At a charge of −3 the run of a structure that isn't among the stable ones in r²SCAN didn't finish soundly, and is left out.", "The defect's own relaxation in HSE06 gained 0.01 eV at +1, 0.01 eV at 0, 0.03 eV at −1 and 0.03 eV at −2.", "At a charge of −1 the defect can capture a hole from the valence-band top, which frees 1.37 eV. The atoms then move, by 0.9 amu^½ Å in mass-weighted distance, and give 0.27 eV to phonons, so the emission peaks at 1.10 eV. Of that relaxation, 0.05 eV is the correction for the cell's size, mostly for the ions' polarisation beyond it. The motion and its forces are only those within the cell. By the forces that set off that motion, the phonons' mean energy is 87 meV, and so the Huang–Rhys factor is 3.1. That makes the band 0.36 eV wide at half its height in the cold, and 0.38 eV at 300 K. The two states' parabolas cross 1.1 eV up, which is the classical barrier to capture without light. Any error in HSE06's gap passes into these energies. Stiff modes rule the phonons' mean energy, so the Huang–Rhys factor is a lower bound. This isn't the light of a transition within Co's own d or f shells, which wasn't calculated. In our one test, HSE06 put the emission of C in GaN 0.6 eV too low.", "The levels on the other sites are only for information, and are from r²SCAN's energies in the first supercell, counted from HSE06's valence-band top. On Si4 it costs 0.04 eV more in mid-gap, and has (+1/0) at 1.26 eV; (0/−1) at 1.75 eV; (−1/−2) at 2.48 eV, though that isn't settled. On Si3 it costs 0.06 eV more in mid-gap, and has (+1/0) at 1.28 eV; (0/−1) at 1.86 eV; (−1/−2) at 2.51 eV. On Si4 the levels aren't settled, since at a charge of +1 a run didn't finish or didn't settle. So a lower state on another site may have been missed.", "HSE06 often makes so wide a gap too narrow, by a few tenths of an eV or, in the widest, by over 2 eV, so levels may lie further from one edge or both than is given, and one just inside the true gap may be missed.", "The remaining notes are on the crystal's structure and ground state.", "One structure of this formula that might lie lower, SiC (a second form in space group R3m, with 98 atoms in its primitive cell), went uncalculated, so the energy above the hull may be too low."]}, "run_times": {"this_property": ["Our DFT code, r²SCAN single point (16 atoms, 128 k-points): 8 s on 4 vCPUs (AMD EPYC).", "Our DFT code, HSE06 single point (16 atoms, 128 k-points): 29 s on 16 vCPUs (AMD EPYC).", "Our DFT code, r²SCAN single point with band energies (16 atoms, 200 k-points, bands at 4 k-points): 8 s on 4 vCPUs (AMD EPYC).", "Our DFT code, r²SCAN DFPT Γ-point phonons, permittivity and Born charges with their ground state (16 atoms, 128 k-points, further k-points of its own for the field's response): 30 s on 16 vCPUs (AMD EPYC).", "pydefect, finite-size charge corrections, 86 runs: 2 to 4 s each on 4 vCPUs, summing to 3.9 min.", "Its runs, timed or not, include those on the perfect crystal, and the semilocal search for the defect's structures."]}}